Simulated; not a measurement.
{"formula": "SnNb2O6", "space_group": "C2/c", "property": "point defect", "of": {"defect": "O vacancy", "site": ["O", "8f", 0.0729, 0.0804, 0.5931]}, "method": {"name": "HSE06 supercell at one k-point, with the atoms held where r²SCAN left them after a search in PBEsol, and corrected for its size", "program": "VASP 6.6.1, with our DFT code for the band gap and the permittivities, and pydefect 0.10.1 for the correction", "known_error": "Seven anion vacancies' levels were 0.5 eV from measured ones on average."}, "notes": ["VASP then ran HSE06 on four of the defect's structures and on the perfect cell, with the atoms held. Those are the states that were stable in r²SCAN or might become so, and the hybrid hasn't tested any other charge. The valence-band top is the perfect cell's highest level, moved by r²SCAN's step from its k-point to the true top, and the gap of 2.5 eV is HSE06's by our DFT code. These values leave out spin–orbit coupling, which hardly changes the ground state's gap.", "The remaining notes are on the crystal's structure and ground state.", "The gap in r²SCAN is typically 20 to 30% too narrow, by our tests."], "caution": "Some of these results are doubtful; see the notes after them.", "structure": {"cell": {"a": 17.168, "b": 4.892, "c": 5.586, "beta": 91.4}, "sites": [["Sn", "4e", 0, 0.2273, 0.25], ["Nb", "8f", 0.1699, 0.2407, 0.6749], ["O", "8f", 0.0729, 0.0804, 0.5931], ["O", "8f", 0.1435, 0.4605, 0.9267], ["O", "8f", 0.2192, 0.0607, 0.3508]], "relaxed_in": "r²SCAN", "starting_structure": "a measured one from the Crystallography Open Database"}, "values": {"host_band_gap_eV": 2.5, "stable_charges": [2, 1, 0], "further_charges_may_be_stable": true, "transition_levels": [{"charges": "+2/+1", "above_valence_band_eV": 1.78, "below_conduction_band_eV": 0.72}, {"charges": "+1/0", "above_valence_band_eV": 1.93, "below_conduction_band_eV": 0.57}]}, "ground_state": {"method": "r²SCAN", "program": "our DFT code", "energy_above_hull_meV_per_atom": 0, "magnetic_order": "none"}, "notes_on_the_results": {"notes": ["Charges from +2 to 0 were calculated, in a supercell of 72 atoms whose images lie 10.4 Å apart. There, at one mean-value k-point, away from Γ, VASP relaxed nine defect structures with PBEsol, and then, with r²SCAN, the best at each charge that the defect held. A relaxation stops, often at its first step in the second functional, once it is predicted to gain under 4 meV more in the first or 8 meV in the second, and that gain is counted. One that runs out of steps may have up to 50 meV left. The size correction (after Kumagai and Oba) uses a static permittivity of 20 to over 200 by axis. Of three sites it is on the one that is lowest at a charge of +2, by 0.07 and 0.53 eV in PBEsol. Its other charges were started only there, and on another site its levels may differ.", "As the Fermi level rises through the gap, the defect's charge goes from +2 to +1, then 0. (+2/+1) lies 1.78 eV above the valence-band top and 0.72 eV below the conduction-band bottom. (+1/0) lies 1.93 eV above the valence-band top and 0.57 eV below the conduction-band bottom. No negative state was found to be stable in the gap.", "Counting from the valence-band top, the study from r²SCAN's energies, in the same gap, has (+2/0) at 1.76 eV.", "At a charge of +2, its nearest Nb (at first 1.89 Å away) moves about 0.4 Å outwards, and its nearest Sn (at first 2.16 Å away) moves about 0.5 Å outwards. At a charge of +1, with one unpaired electron and 79% of the atoms' spin on one Nb, its nearest Nb (at first 1.89 Å away) moves about 0.3 Å outwards, and its nearest Sn (at first 2.16 Å away) moves about 0.5 Å outwards. At a charge of 0, its nearest Nb (at first 1.89 Å away) moves about 0.1 Å outwards, and its nearest Sn (at first 2.16 Å away) moves about 0.45 Å inwards.", "No run was made at a negative charge, since the search stops where PBEsol shows no level of the defect's own for more electrons, so such a state isn't ruled out.", "The charge +1 is stable by only 0.07 eV, which is within this method's error, so it may not be stable at all. In such a compound of Nb, HSE06's gap may be too wide as well as too narrow, and the levels' depths err with it."]}, "run_times": {"this_property": ["Our DFT code, r²SCAN single point (18 atoms, 36 k-points): 10 s on 4 vCPUs (Intel Xeon Platinum 8488C).", "Our DFT code, HSE06 single point with band energies (18 atoms, 36 k-points, bands at 3 k-points): 58 s on 16 vCPUs (AMD EPYC).", "Our DFT code, r²SCAN single point with band energies (18 atoms, 100 k-points, bands at 4 k-points): 18 s on 4 vCPUs (AMD EPYC 9R45).", "Our DFT code, r²SCAN DFPT Γ-point phonons, permittivity and Born charges with their ground state (18 atoms, 72 k-points, 72-point k-mesh for the density and further k-points of its own for the field's response): 53 s on 16 vCPUs (Intel Xeon).", "Our DFT code, r²SCAN DFPT Γ-point phonons with their ground state (18 atoms, 270 k-points): 3.0 min on 16 vCPUs (Intel Xeon).", "pydefect, finite-size charge corrections, 14 runs: 2 to 4 s each on 4 vCPUs (Intel Xeon), summing to 32 s.", "Its runs, timed or not, include those on the perfect crystal, and the semilocal search for the defect's structures."]}}